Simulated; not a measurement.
{"formula": "W2Ni5Pt5", "space_group": "C2/m", "property": "magnetic ground state among collinear orders", "method": {"name": "r²SCAN", "program": "dft", "known_error": "On metals of V to Ni other than oxides and halides in our tests, it told rightly whether a magnet has a net moment or is an antiferromagnet in 82 of 96, made strong magnets' net moments 14% too large on average, and gave moments to 13 of 22 that have no magnetic order. Its competing phases and elements may have used any of our builds. Put on one zero, their energies agreed within 0.13 meV per atom in nine of ten, but about one magnetic run in fifty ended in another state."}, "notes": ["The values leave out spin–orbit coupling."], "structure": {"cell": {"a": 11.211, "b": 3.73, "c": 8.518, "beta": 115.45}, "sites": [["W", "4i", 0.0861, 0, 0.7511], ["Ni", "2a", 0, 0, 0], ["Ni", "4i", 0.1657, 0, 0.505], ["Ni", "4i", 0.2624, 0, 0.262], ["Pt", "2d", 0, 0.5, 0.5], ["Pt", "4i", 0.3362, 0, 0.001], ["Pt", "4i", 0.4111, 0, 0.7437]], "relaxed_in": "r²SCAN", "starting_structure": "a calculated one from the Alexandria database"}, "values": {"magnetic_order": "none", "kind_of_order_is_decided_in_this_method": true, "net_moment_μB_per_formula_unit": 0.0}, "ground_state": {"method": "r²SCAN", "program": "dft", "energy_above_hull_meV_per_atom": 59}, "notes_on_the_results": {"notes": ["No lower state came from starting with parallel or opposed spins."]}}